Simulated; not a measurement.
{"formula": "Zr2AsN", "space_group": "P6_3/mmc", "property": "optical response and colour of a metal", "method": {"name": "r²SCAN", "program": "dft", "known_error": "In our tests on 21 metals, its reflectance near 633 nm missed the measured one by 4 percentage points in the median, but by 19 to 28 in copper, TiN and AuAl₂, and in an earlier test by 38 in VN."}, "notes": ["The spectrum is that of independent particles, without local fields or spin–orbit coupling. The free electrons' damping isn't calculated, but taken as 0.1 eV. The transitions between bands are smeared by 0.1 eV, and their lifetimes, which would smooth peaks and dips, are left out.", "A reflectance is a flat surface's at normal incidence, and the colour is that of its mirror reflection in daylight. They and ε are means over polarisations. The film is free-standing and has that mean ε, and the sunlight is AM1.5G. The sphere is far smaller than the wavelength, and a value for a range is a mean over photon energy. The dip is the lowest clear local minimum from 390 to 750 nm, and its place is only rough.", "The lowest plasmon is taken as the first energy at which ε₁ rises through zero with an ε₂ under 2, or under 5 if that zero is sharp. The strongest peak of energy loss can lie far higher. Over 8 eV ε₁ often grazes zero, so the plasmon can be many eV wide, and another zero could have counted. Its energy hasn't been tested against measurement."], "structure": {"cell": {"a": 3.454, "c": 12.274}, "sites": [["Zr", "4f", "1/3", "2/3", 0.5976], ["As", "2c", "1/3", "2/3", 0.25], ["N", "2a", 0, 0, 0]], "relaxed_in": "r²SCAN", "starting_structure": "a calculated one from the Open Quantum Materials Database"}, "values": {"unscreened_plasma_energy_of_free_electrons_eV": 3.07, "least_unscreened_plasma_energy_over_polarisations_eV": 2.64, "polarisation_of_plasmon_and_onset": "across c", "lowest_plasmon_eV": 19.21, "interband_onset_eV": null, "reflectance_percent": {"450 nm": 46, "550 nm": 48, "633 nm": 53, "650 nm": 54}, "permittivity_at_633_nm": {"ε1": 0.36, "ε2": 19}, "dip_in_reflectance": {"wavelength_nm": 450, "reflectance_percent": 46}, "interband_ε2": {"0.5 eV": 53, "0.75 eV": 48, "1 eV": 39, "1.25 eV": 29, "1.5 eV": 25, "2 eV": 18, "3 eV": 20, "5 eV": 7.5}, "colour_CIELAB": {"L*": 76, "a*": 3, "b*": 2, "C*": 4}, "sunlight_absorbed_by_an_opaque_piece_percent": 44, "daylight_through_a_10_nm_film_percent": 28, "width_of_hyperbolic_range_eV": 0.0, "absorption_of_a_small_sphere_in_water_um2_per_um3": {"400 to 700 nm": 14, "700 to 1350 nm": 5.1}, "mean_interband_ε2_from_800_to_2500_nm": 38}, "ground_state": {"method": "r²SCAN", "program": "dft", "energy_above_hull_meV_per_atom": 106, "magnetic_order": "none"}, "notes_on_the_results": {"notes": ["The free electrons' plasma energy is 3.07 eV (3.3 across c and 2.6 along c). The plasmon is given for light polarised across c, where the crystal conducts best. That polarisation's ε₁ first rises through zero at 0.53 eV, but with an ε₂ of 64 that is too damped to count as a plasmon. The lowest zero that is sharp, or has little loss, is the plasmon at 19.21 eV.", "Up to 8 eV, the mean ε₂ of the transitions between bands has a local peak of 20 at 3.0 eV. For light polarised across c, the ε₂ of the transitions between bands is already over 1 at 0.3 eV, the lowest energy that is looked at, so no onset is given. A clear window, in which it stays under 1 just above the plasmon, is looked for only where the plasmon lies under 5 eV.", "At 633 nm, by axis, ε is −3.0 + 18i across c and 7.1 + 20i along c. Depending on the polarisation, it reflects 55% across c and 49% along c, a contrast of 6 points.", "The absorption of a small sphere of it in water has no strong, clear peak between 0.5 and 5 eV, but rises to 55 μm² per μm³ by 5 eV. The sphere's plasmon needs ε₁ near −3.5 and a small ε₂.", "From 4.15 eV to 6.02 eV, ε₁ is negative for one polarisation and positive for another, and that is the widest of several such stretches. But to count as hyperbolic it has to be larger in size than ε₂ in both, and no such range is 0.05 eV wide. Within that stretch it comes nearest at 4.53 eV, where ε is 1.2 + 6.5i across c and −1.6 + 9.3i along c."]}, "run_times": {"this_property": ["r²SCAN single point with independent-particle optics (8 atoms, 676 k-points, 104 bands, k·p interpolation between the k-points): 90 s on 4 vCPUs (Intel Xeon)."]}}